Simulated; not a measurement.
{"formula": "Bi2WO6", "space_group": "Pca2_1", "property": "phonon spectrum", "method": {"name": "harmonic phonons by finite displacements in r²SCAN", "program": "The DFT code for the forces and phonopy 4.13 for the interpolation, with our own scripts for the force constants and sums", "known_error": "In our tests of r²SCAN on insulators without moments, the highest optical frequency at Γ, without any longitudinal shift, was typically 1.3% from the measured one (91 crystals) and the entropy at 298 K 1.2% (62), with nine in ten within about 6 and 4%, but one soft polar mode was 30% too low."}, "notes": ["The force constants are from frozen waves at 8 distinct wavevectors, on a superlattice that is at least 10 Å across.", "The LO–TO splitting is from Born charges and ε∞ found by perturbation theory with r²SCAN.", "The sums over the modes are given whether or not the crystal survives to each temperature, and leave out anharmonicity and thermal expansion.", "An instability between the calculated wavevectors could be missed, as could a weak one to a uniform strain.", "The Debye temperature is that of a Debye spectrum with the same mean frequency, and can lie far from the usual one, which rests on the sound waves.", "The dispersion's lines are in the reciprocal axes of the conventional cell, and run from Γ up to the wave that doubles the primitive cell. A point with * is interpolated, which is least sure for the lowest branches, and can make a real mode imaginary. At ζ = 0 the longitudinal modes have their shift for that direction. Only the lowest and the highest modes are listed, and … stands for the rest.", "Wavevectors q are in the reciprocal axes of the conventional cell.", "The vibrations are calculated without spin–orbit coupling, which can shift them with such heavy atoms."], "structure": {"cell": {"a": 5.48, "b": 16.569, "c": 5.5}, "sites": [["Bi", "4a", 0.0228, 0.0768, 0], ["Bi", "4a", 0.0242, 0.5768, 0.4917], ["W", "4a", -0.0042, 0.7503, 0.0297], ["O", "4a", 0.0701, 0.1422, 0.6092], ["O", "4a", 0.0755, 0.643, 0.0977], ["O", "4a", 0.2149, 0.7694, 0.7952], ["O", "4a", 0.2283, 0.2688, 0.8498], ["O", "4a", 0.2356, 1.0003, 0.2863], ["O", "4a", 0.2352, 0.5005, 0.7766]], "relaxed_in": "r²SCAN", "starting_structure": "a measured one from the Crystallography Open Database"}, "values": {"has_imaginary_modes": false, "highest_frequency_cm-1": 985, "optical_frequencies_at_gamma_cm-1": [36, 36, 45, 53, 56, 58, 62, 64, 64, 67, 69, 70, 74, 80, 80, 86, 86, 89, 90, 94, 97, 104, 105, 131, 133, 134, 140, 143, 148, 150, 155, 159, 160, 173, 177, 182, 183, 193, 194, 211, 212, 232, 234, 246, 249, 255, 258, 261, 270, 287, 288, 288, 289, 293, 297, 302, 303, 304, 305, 307, 312, 315, 323, 331, 340, 345, 354, 355, 383, 390, 409, 412, 414, 415, 418, 420, 421, 426, 436, 438, 446, 455, 455, 503, 521, 532, 538, 553, 592, 603, 609, 682, 686, 688, 700, 700, 728, 728, 765, 800, 801, 819, 826, 985, 985], "frequencies_at_zone_boundary_cm-1": {"q = (0, 1/2, 0)": [23, 23, 25, 26, 32, 32, 55, 56, 61, 62, 63, 64, 65, 70, 74, 75, 81, 82, 86, 88, 92, 93, 104, 105, 106, 110, 131, 133, 138, 139, 145, 146, 156, 157, 157, 158, 174, 176, 184, 185, 194, 194, 211, 212, 232, 234, 250, 251, 253, 255, 265, 267, 287, 288, 288, 291, 293, 296, 301, 302, 307, 307, 309, 316, 318, 322, 332, 337, 348, 354, 383, 389, 409, 409, 412, 415, 418, 420, 422, 424, 436, 437, 440, 445, 455, 455, 524, 526, 547, 548, 590, 594, 604, 607, 687, 687, 700, 700, 728, 728, 765, 765, 801, 801, 826, 826, 985, 985], "q = (1/2, 0, 0)": [44, 44, 53, 53, 55, 55, 62, 62, 73, 73, 75, 75, 81, 81, 90, 90, 90, 90, 97, 97, 104, 104, 110, 110, 116, 116, 123, 123, 132, 132, 137, 137, 141, 141, 151, 151, 192, 192, 199, 199, 214, 214, 228, 228, 238, 238, 244, 244, 255, 255, 261, 261, 283, 283, 288, 288, 308, 308, 317, 317, 319, 319, 329, 329, 348, 348, 352, 352, 380, 380, 385, 385, 396, 396, 399, 399, 411, 411, 415, 415, 462, 462, 464, 464, 466, 466, 495, 495, 534, 534, 538, 538, 619, 619, 647, 647, 699, 699, 706, 706, 782, 782, 796, 796, 935, 935, 942, 942], "q = (0, 0, 1/2)": [46, 46, 53, 53, 55, 55, 61, 61, 69, 69, 78, 78, 89, 89, 92, 92, 93, 93, 96, 96, 108, 108, 112, 112, 123, 123, 128, 128, 139, 139, 142, 142, 144, 144, 151, 151, 188, 188, 188, 188, 210, 210, 212, 212, 216, 216, 223, 223, 239, 239, 254, 254, 271, 271, 285, 285, 299, 299, 330, 330, 346, 346, 360, 360, 370, 370, 378, 378, 387, 387, 391, 391, 391, 391, 397, 397, 418, 418, 426, 426, 436, 436, 439, 439, 465, 465, 493, 493, 516, 516, 539, 539, 636, 636, 646, 646, 706, 706, 710, 710, 766, 766, 766, 766, 939, 939, 940, 940], "q = (1/2, 1/2, 0)": [49, 49, 50, 50, 57, 57, 58, 58, 73, 73, 74, 74, 85, 85, 87, 87, 92, 92, 95, 95, 104, 104, 108, 108, 118, 118, 123, 123, 133, 133, 134, 134, 146, 146, 148, 148, 191, 191, 199, 199, 214, 214, 228, 228, 239, 239, 244, 244, 256, 256, 258, 258, 285, 285, 291, 291, 306, 306, 308, 308, 326, 326, 328, 328, 348, 348, 352, 352, 380, 380, 383, 383, 396, 396, 399, 399, 410, 410, 415, 415, 462, 462, 465, 465, 476, 476, 483, 483, 534, 534, 537, 537, 632, 632, 636, 636, 702, 702, 704, 704, 782, 782, 796, 796, 935, 935, 942, 942], "q = (0, 1/2, 1/2)": [49, 49, 50, 50, 57, 57, 59, 59, 73, 73, 74, 74, 90, 90, 92, 92, 93, 93, 94, 94, 108, 108, 113, 113, 123, 123, 128, 128, 139, 139, 141, 141, 148, 148, 149, 149, 187, 187, 189, 189, 209, 209, 214, 214, 219, 219, 219, 219, 244, 244, 246, 246, 278, 278, 281, 281, 312, 312, 315, 315, 357, 357, 358, 358, 374, 374, 374, 374, 382, 382, 382, 382, 400, 400, 401, 401, 418, 418, 422, 422, 438, 438, 440, 440, 474, 474, 475, 475, 530, 530, 532, 532, 640, 640, 641, 641, 708, 708, 708, 708, 766, 766, 766, 766, 939, 939, 939, 939], "q = (1/2, 1/2, 1/2)": [53, 53, 53, 53, 56, 56, 56, 56, 71, 71, 71, 71, 79, 79, 79, 79, 90, 90, 90, 90, 116, 116, 116, 116, 127, 127, 127, 127, 137, 137, 137, 137, 146, 146, 146, 146, 164, 164, 164, 164, 232, 232, 232, 232, 268, 268, 268, 268, 288, 288, 288, 288, 304, 304, 304, 304, 335, 335, 335, 335, 347, 347, 347, 347, 364, 364, 364, 364, 372, 372, 372, 372, 410, 410, 410, 410, 430, 430, 430, 430, 446, 446, 446, 446, 486, 486, 486, 486, 502, 502, 502, 502, 626, 626, 626, 626, 705, 705, 705, 705, 730, 730, 730, 730, 948, 948, 948, 948], "q = (1/2, 0, 1/2)": [53, 53, 53, 53, 56, 56, 56, 56, 70, 70, 70, 70, 80, 80, 80, 80, 89, 89, 89, 89, 116, 116, 116, 116, 128, 128, 128, 128, 137, 137, 137, 137, 145, 145, 145, 145, 164, 164, 164, 164, 232, 232, 232, 232, 268, 268, 268, 268, 288, 288, 288, 288, 304, 304, 304, 304, 335, 335, 335, 335, 347, 347, 347, 347, 364, 364, 364, 364, 372, 372, 372, 372, 408, 408, 408, 408, 431, 431, 431, 431, 446, 446, 446, 446, 487, 487, 487, 487, 501, 501, 501, 501, 627, 627, 627, 627, 704, 704, 704, 704, 730, 730, 730, 730, 948, 948, 948, 948]}, "dispersion_cm-1": {"(ζ, 0, 0)": {"ζ = 0": [0, 0, 0, 36, 36, 45, 53, 58, 62, 63, 64, 67, 69, 70, 73, 74, 80, "…", 801, 817, 819, 826, 985, 985], "ζ = 1/4*": [35, 38, 42, 48, 50, 52, 53, 60, 62, 68, 72, 75, 78, 79, 79, "…", 812, 862, 878, 975, 976], "ζ = 1/2": [44, 44, 53, 53, 55, 55, 62, 62, 73, 73, 75, 75, 81, 81, 90, 90, 90, 90, 97, 97, 104, 104, 110, 110, 116, 116, 123, 123, 132, 132, "…", 706, 706, 782, 782, 796, 796, 935, 935, 942, 942]}, "(0, ζ, 0)": {"ζ = 0": [0, 0, 0, 36, 36, 45, 53, 56, 58, 63, 64, 67, 69, 70, 74, 76, 80, "…", 765, 801, 801, 826, 826, 985, 985], "ζ = 1/4*": [12, 14, 17, 32, 33, 43, 54, 56, 59, 63, 64, 64, 67, 70, 74, "…", 765, 801, 801, 826, 826, 985, 985], "ζ = 1/2": [23, 23, 25, 25, 32, 32, 55, 56, 61, 62, 63, 63, 65, 70, 74, "…", 728, 728, 765, 765, 801, 801, 826, 826, 985, 985]}, "(0, 0, ζ)": {"ζ = 0": [0, 0, 0, 36, 36, 45, 53, 56, 58, 62, 64, 67, 69, 70, 74, 79, 80, "…", 800, 814, 819, 842, 985, 985], "ζ = 1/4*": [31, 35, 46, 47, 48, 50, 59, 61, 64, 65, 66, 74, 80, 83, 83, "…", 804, 871, 884, 974, 975], "ζ = 1/2": [46, 46, 53, 53, 55, 55, 61, 61, 69, 69, 78, 78, 89, 89, 92, 92, 93, 93, 96, 96, 108, 108, 112, 112, 123, 123, 128, 128, 139, 139, "…", 710, 710, 766, 766, 766, 766, 939, 939, 940, 940]}}, "density_of_states": {"bin_width_cm-1": 50, "percent_of_modes": [3, 17, 12, 6, 6, 9, 8, 8, 9, 4, 4, 0, 3, 2, 4, 2, 1, 0, 2, 1]}, "mean_frequency_cm-1": 325, "mean_frequency_by_element_cm-1": {"Bi": 102, "W": 200, "O": 420}, "debye_temperature_of_the_mean_frequency_K": 623, "widest_gap_cm-1": 9, "branch_groups": [{"branches": 92, "range_cm-1": [0, 594], "kinetic_energy_percent": {"O": 62, "Bi": 26, "W": 12}}, {"branches": 16, "range_cm-1": [603, 985], "kinetic_energy_percent": {"O": 94}}], "zero_point_energy_meV_per_atom": 60.4, "vibrational_free_energy_meV_per_atom": {"50 K": 60, "100 K": 57, "200 K": 44, "298 K": 23, "600 K": -79, "1000 K": -270}, "vibrational_entropy_J_per_K_mol_atoms": {"50 K": 2.9, "100 K": 7.9, "200 K": 17.0, "298 K": 24.2, "600 K": 39.4, "1000 K": 51.6}, "isochoric_heat_capacity_J_per_K_mol_atoms": {"50 K": 5.0, "100 K": 9.9, "200 K": 16.4, "298 K": 19.7, "600 K": 23.2, "1000 K": 24.3}, "isochoric_specific_heat_at_298_K_J_per_g_K": 0.254, "mean_on_site_force_constant_N_per_m": {"Bi": 186, "W": 753, "O": 209}, "rms_displacement_along_one_axis_at_298_K_Å": {"Bi": 0.084, "W": 0.062, "O": 0.096}, "rms_displacement_along_one_axis_at_0_K_Å": {"Bi": 0.032, "W": 0.027, "O": 0.059}, "rms_displacement_by_axis_at_298_K_Å": {"Bi": {"a": 0.082, "b": 0.083, "c": 0.086}, "W": {"a": 0.062, "b": 0.063, "c": 0.06}, "O": {"a": 0.097, "b": 0.096, "c": 0.094}}}, "measured": ["Measured: highest zone-centre phonon 816 cm⁻¹ (orthorhombic Aurivillius, powder, 300 K, Raman)."], "ground_state": {"method": "r²SCAN", "program": "dft", "energy_above_hull_meV_per_atom": 0, "magnetic_order": "none"}, "notes_on_the_results": {"notes": ["The optical frequencies at Γ are without the shift of the longitudinal modes, which takes none above the highest.", "The zone's boundary is listed only where a wave doubles the cell. The softest mode there has 67% of its kinetic energy on Bi, 21% on W and 12% on O, and moves the atoms mostly along c. Bi moves furthest.", "The remaining notes are on the crystal's structure and ground state.", "Without spin–orbit coupling, a wide gap in r²SCAN of an oxide of Bi is typically within about 10% of the measured edge of absorption."]}, "run_times": {"this_property": ["r²SCAN single point, 247 runs: from 31 s (36 atoms, 64 k-points) to 2.8 min (72 atoms, 32 k-points) on 16 vCPUs (AMD EPYC), summing to 7.3 h.", "r²SCAN DFPT permittivity and Born charges with their ground state (36 atoms, 32 k-points, further k-points of its own for the field's response): 5 s on one H100 GPU.", "phonopy, phonon spectrum and thermal properties from given force constants (36 atoms): 20 s on 4 vCPUs (Intel Xeon).", "phonopy, phonon density of states from given force constants (36 atoms): 3 s on 4 vCPUs (Intel Xeon).", "phonopy, phonon dispersion from given force constants (36 atoms): 3 s on 4 vCPUs (Intel Xeon).", "Together these used 117 vCPU-hours and 5 s of an H100."]}}